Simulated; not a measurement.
{"formula": "Bi2Ti2O7", "space_group": "Fd-3m", "property": "Bader charges", "method": {"name": "r²SCAN, with Bader's analysis of the density", "program": "our DFT code", "known_error": "In our tests on over 100 crystals, our DFT code's and VASP's mean charges of an element differed by 0.01 e in the median, and by about 0.3 e at most, in perchlorates, where our DFT code's match a calculation with all the electrons."}, "notes": ["Sites are numbered by element in the order of the structure's list, and are given only where an element's atoms differ by 0.05 e or more.", "A Bader charge is not an oxidation state: in a salt it's usually smaller, and in an alloy it also counts how the atoms share the space.", "Our own script averages the atoms' charges, and gives any maximum of the density on a bond between two like atoms of a non-metal or metalloid to those atoms.", "The values leave out spin–orbit coupling.", "The remaining notes are on the crystal's structure and ground state.", "With spin–orbit coupling a gap in r²SCAN is usually too narrow, so it needn't be nearer the real one than the gap without."], "values": {"mean_charges_e": {"Bi": 2.03, "Ti": 2.38, "O": -1.26}, "charges_of_unlike_sites_e": {"O1": -1.31, "O2": -1.25}, "mean_basin_volumes_Å3": {"Bi": 16.6, "Ti": 7.0, "O": 12.9}}, "structure": {"origin_choice": 2, "cell": {"a": 10.322}, "sites": [["Bi", "16c", 0, 0, 0], ["Ti", "16d", 0.5, 0.5, 0.5], ["O", "8a", 0.125, 0.125, 0.125], ["O", "48f", 0.4264, 0.125, 0.125]], "relaxed_in": "r²SCAN", "starting_structure": "a calculated one from the Materials Project"}, "ground_state": {"method": "r²SCAN", "program": "our DFT code", "energy_above_hull_meV_per_atom": 56, "magnetic_order": "none"}, "notes_on_the_results": {"notes": ["The remaining notes are on the crystal's structure and ground state.", "Another structure of this formula, one from the Materials Project in space group Pna2_1, lies 38 meV per atom below the crystal.", "Without spin–orbit coupling, a wide gap in r²SCAN of an oxide of Bi is typically within about 10% of the measured edge of absorption."]}, "run_times": {"this_property": ["Our DFT code, r²SCAN single point with Bader charges (22 atoms, 5×5×5 k-mesh): 16 s on 4 vCPUs (AMD EPYC)."]}}